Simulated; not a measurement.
{"material": "amorphous Ge₂₉Ga₂₆Si₁₄Te₃₁", "family": "selector and phase-change alloys", "design": {"base": "Ge", "second": "Te", "second_percent": 31, "third": "Si", "third_percent": 14, "fourth": "Ga", "fourth_percent": 26}, "nominal_atomic_percent": {"Ga": 26.0, "Ge": 29.0, "Si": 14.0, "Te": 31.0}, "method": "A learned potential (a NEP) cooled 6 melts of about 100 atoms (starting temperature 1200 K) at 0.7 K/ps, under 0.3 GPa, and another, PET-MAD, annealed them. r²SCAN+rVV10 then relaxed each glass's atoms and volume at 0 K. The melts were cooled under a load, which was chosen to bring six trial glasses near their measured densities. So fast a quench leaves more disorder than a real glass has, and the composition may really crystallise or unmix. VASP then calculated the cells in r²SCAN+rVV10 at one k-point, without spin. A cell counts as relaxed if no force is over 0.15 eV/Å. A learned potential proposes how the ions follow a strain or a field, and directions in which it slides are pinned. That can leave one cell's modulus a fifth too high. The moduli are Voigt's averages, an upper bound. Neighbours are counted within 0.4 Å of the sum of their covalent radii but not across four-membered rings, and their means are over the atoms. The mean bond length averages each kind of bond's median. The formation energy is from the elements' crystals and molecules, whose runs had their own cutoff and k-meshes, with no correction. The electrons' responses are plain r²SCAN's. The spectrum is of independent electrons on a finer mesh, with the empty bands raised by HSE06's shift. Tauc's line is fitted where α is 100,000 to 400,000 per cm. The index is at 1550 nm, from that spectrum alone. The index leaves out the defects' absorption, below the Tauc gap or under 0.25 eV in r²SCAN. A nearly gapless cell's index can be a fifth from the others'.", "check_against_measurements": {"summary": "Against measurements on chalcogenide films and glasses, this method's mean error, and its root-mean-square error in a change, were: density 3% low and 4% (32 cases, and 1 with no value); Young's modulus 14% low and 20% (32 cases); index 7% high and 11% (18 cases); dielectric constant κ 4% high and 24% (8 cases, and 2 with no value); Tauc gap 22% low and 29% (27 cases). Over amorphous materials of all sorts, they were 1% high and 2% for 50 bond lengths, and 1% high and 13% for 53 coordination numbers. Between like materials the Tauc gap did no better than predicting no change. There were too few cases to judge dielectric constant κ. No formation energy or thermal conductivity was compared.", "properties": {"density": {"bar": "met", "least_change_taken_as_resolved": "10%"}, "Young's modulus": {"bar": "missed, with an error in a change of 20%, against a bar of 13% and 44% for predicting no change", "least_change_taken_as_resolved": "22%"}, "refractive index": {"bar": "missed, with an error in a change of 11%, against a bar of 3.5% and 22% for predicting no change", "least_change_taken_as_resolved": "13%"}, "mean bond length": {"bar": "missed, with an error in a change of 2.7% among films, against a bar of 2% and 22% for predicting no change", "least_change_taken_as_resolved": "4%"}, "mean coordination number": {"bar": "missed, with an error in a change of 13% (15% among films), against a bar of 10% and 69% for predicting no change", "least_change_taken_as_resolved": "17%"}}, "failed": {"Tauc gap, between like materials": "an error in a change of 29%, against a bar of 9% and 24% for predicting no change"}}, "remarks": ["Tauc's line is fitted to the cells' mean r²SCAN spectrum of independent electrons, raised by that much, where α is 100,000 to 400,000 cm⁻¹."], "density_g_per_cm3": {"mean": 5.055, "standard_error": 0.013, "cells": 6}, "youngs_modulus_gpa": {"mean": 55.553, "standard_error": 0.963, "cells": 6}, "refractive_index": {"mean": 4.236, "standard_error": 0.039, "cells": 4}, "static_dielectric_constant": {"mean": 19.583, "standard_error": 0.814, "cells": 2}, "tauc_gap_ev": {"mean": 0.686, "standard_error": 0.024, "cells": 4}, "mean_coordination": {"mean": 3.617, "standard_error": 0.006, "cells": 6}, "mean_bond_length_angstrom": {"mean": 2.56, "standard_error": 0.002, "cells": 6}, "formation_energy_ev_per_atom": {"mean": -0.02, "standard_error": 0.003, "cells": 6}, "reuss_lower_bound_on_youngs_modulus_gpa": 53.824, "neighbours": {"Ga": {"Ga": {"number": 0.179, "median_distance_angstrom": 2.476}, "Ge": {"number": 1.058, "median_distance_angstrom": 2.471}, "Si": {"number": 0.596, "median_distance_angstrom": 2.417}, "Te": {"number": 2.141, "median_distance_angstrom": 2.702}}, "Ge": {"Ga": {"number": 0.948, "median_distance_angstrom": 2.471}, "Ge": {"number": 1.437, "median_distance_angstrom": 2.475}, "Si": {"number": 0.805, "median_distance_angstrom": 2.406}, "Te": {"number": 0.77, "median_distance_angstrom": 2.701}}, "Si": {"Ga": {"number": 1.107, "median_distance_angstrom": 2.417}, "Ge": {"number": 1.667, "median_distance_angstrom": 2.406}, "Si": {"number": 0.595, "median_distance_angstrom": 2.356}, "Te": {"number": 0.655, "median_distance_angstrom": 2.562}}, "Te": {"Ga": {"number": 1.796, "median_distance_angstrom": 2.702}, "Ge": {"number": 0.72, "median_distance_angstrom": 2.701}, "Si": {"number": 0.296, "median_distance_angstrom": 2.562}}}, "spectrum": {"note": "Near and below the gap it includes the defect states that so fast a quench leaves.", "photon_energy_ev": [0.2, 0.7, 1.2, 1.7, 2.2, 2.7, 3.2, 3.7], "epsilon_2": [0.0, 4.061, 5.477, 8.14, 11.222, 13.845, 15.992, 16.774]}, "notes_on_the_results": {"remarks": ["Cell 2 gave no response to a field. Its gap in r²SCAN is under 0.25 eV, which is too narrow for a finite field.", "Cell 4 gave no response to a field. Its gap in r²SCAN is under 0.25 eV, which is too narrow for a finite field.", "HSE06's highest filled and lowest empty levels at Γ, which may be a defect's, lie 0.79, 0.22, 0.86, 0.49 eV apart in the cells. It puts the six levels on each side of the gap 0.29 eV further apart, on average, than r²SCAN does.", "The cells' own indices are 4.278, 4.202, 4.333, 4.153, and those cells' mean density is 5.059 g/cm³.", "These cells' mean spectrum absorbs at the index's wavelength (α is about 40,000 cm⁻¹), so that figure is the real part."]}, "run_times": ["melt and quench on a learned NEP in LAMMPS, and an anneal on PET-MAD-S 1.6, 6 runs (100 atoms): 789 to 1,217 s each on 4 vCPUs (AMD EPYC, Intel Xeon).", "r²SCAN+rVV10 relaxation in VASP, 6 runs (100 atoms): 441 to 1,287 s each on 16 vCPUs (AMD EPYC).", "r²SCAN response to a field in VASP, 2 runs (100 atoms): 964 to 2,078 s each on 16 vCPUs (AMD EPYC, Intel Xeon).", "r²SCAN+rVV10 force constants in VASP, 2 runs (100 atoms): 639 to 857 s each on 16 vCPUs (AMD EPYC, Intel Xeon).", "r²SCAN+rVV10 elastic constants in VASP, 6 runs (100 atoms): 699 to 1,051 s each on 16 vCPUs (AMD EPYC, Intel Xeon).", "HSE06 levels in VASP, 4 runs (100 atoms): 96 to 183 s each on 16 vCPUs (AMD EPYC, Intel Xeon).", "r²SCAN optical spectrum in VASP, 4 runs (100 atoms): 288 to 494 s each on 16 vCPUs (AMD EPYC, Intel Xeon).", "r²SCAN response to a field in VASP, with no result, 2 runs: 58 to 119 s each on 16 vCPUs (AMD EPYC)."]}